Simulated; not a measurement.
{"material": "Si₀.₆₂₅Ge₀.₃₄₃₇₅Sn₀.₀₃₁₂₅/Si₀.₁₈₇₅Ge₀.₈₁₂₅ on Ge(001)", "family": "junctions of silicon, germanium and tin", "design": {"substrate": "Ge", "face": "001", "first": "Si0.625Ge0.34375Sn0.03125", "second": "Si0.1875Ge0.8125"}, "junction": "Si₀.₆₂₅Ge₀.₃₄₃₇₅Sn₀.₀₃₁₂₅/Si₀.₁₈₇₅Ge₀.₈₁₂₅ on Ge(001)", "substrate": "Ge", "face": "001", "method": "VASP. Each layer is strained to the substrate's lattice and relaxed in r²SCAN+rVV10. Its band edges are HSE06's, plus the shift that spin–orbit coupling gives the valence edge in r²SCAN. A superlattice of the two, relaxed in r²SCAN, lines them up. An alloy's conduction edge is the centre of its lowest unfolded valley. Its valence edge comes from the centre of its cell's three top levels, split again by the standard three-band formula, with its parents' calculated splitting under this strain and the cell's own strength of spin–orbit coupling.", "check_against_measurements": {"summary": "Against 19 measured junctions on (001), the barrier for holes missed by 0.10 eV on average, which passed narrowly. Most were measured by only one laboratory each, 17 have pure silicon as one side, and only three differ in tin, by up to 10%. The four barriers for electrons all join silicon to alloys with at most 35% germanium, so those in germanium-rich or tin alloys are unchecked, as are junctions of germanium with its tin alloys, the (110) face and the gaps.", "properties": {"barrier for holes": {"bar": "met", "least_change_taken_as_resolved": "0.2 eV"}, "barrier for electrons": {"bar": "missed, with only four measured junctions against the six needed, though those were 0.05 eV off on average", "least_change_taken_as_resolved": "0.2 eV"}}}, "limits": "The atoms are at rest and the interfaces abrupt. Each layer is taken as coherent and uniform, whether or not it could be grown so. This method's gaps are mostly too small, by up to about 0.3 eV in cubic III–V compounds, 0.5 in cubic II–VI ones and 0.9 in ZnO, so it can close a narrow gap that is really open. Against the centre of the top levels in cells of 256 atoms, in r²SCAN without spin–orbit coupling, an alloy's valence edge was mostly within 0.04 eV, but up to 0.12 too low in alloys of very unlike anions, whose highest, partly localised level lay up to 0.18 above it. The small cell also mixes the valleys, so the conduction edge can lie 0.3 eV above the cell's lowest level, and is then uncertain by about 0.1.", "definition": "A barrier is the step in energy that a carrier meets in passing from the first layer into the second, as the mean of the superlattice's two interfaces. For electrons it is the second layer's conduction edge less the first's, and for holes the first layer's valence edge less the second's.", "barriers_eV": {"HSE06": {"electrons": 0.392, "holes": -0.177}, "HSE06 with spin–orbit coupling": {"electrons": 0.392, "holes": -0.216}}, "alignment_as_calculated": "of type II, with electrons in the first layer and holes in the second, whose edges lie 0.43 eV apart", "first_layer": {"material": "Si0.625Ge0.34375Sn0.03125", "cell": "one special quasirandom structure of 32 atoms", "unstrained_a_by_Vegards_law_A": 5.541, "mean_strain_in_plane_percent": 1.97, "strain_along_growth_axis_percent": -1.68, "mean_tensile_stress_in_plane_GPa": 3.3, "mean_bond_lengths_A": {"Ge–Ge": 2.463, "Ge–Sn": 2.581, "Si–Ge": 2.419, "Si–Si": 2.383, "Si–Sn": 2.546}, "band_gap_eV": {"HSE06": 0.666, "HSE06 with spin–orbit coupling": 0.649}, "HSE06_valleys_above_conduction_edge_eV": {"Δ": [0.36, 0.36, 0.0], "X": [0.43, 0.46, 0.15], "L": [0.63, 0.62, 0.61, 0.6], "Γ": [1.64]}, "splitting_of_top_two_valence_bands_from_its_parents_under_this_strain_eV": 0.217, "small_cells_own_highest_level_above_the_valence_edge_eV": -0.012, "structure_before_relaxing": {"cell_A": [[7.99, 0.0, 0.0], [0.0, 7.99, 0.0], [0.0, 0.0, 10.881]], "symbols": ["Ge", "Ge", "Si", "Sn", "Si", "Si", "Si", "Ge", "Si", "Si", "Si", "Si", "Si", "Ge", "Si", "Si", "Ge", "Si", "Ge", "Si", "Si", "Ge", "Si", "Ge", "Ge", "Ge", "Ge", "Si", "Si", "Si", "Si", "Si"], "positions_A": [[0.0, 0.0, 0.68], [1.998, 0.0, 2.04], [1.998, 1.998, 3.4], [0.0, 1.998, 4.76], [0.0, 0.0, 6.121], [1.998, 0.0, 7.481], [1.998, 1.998, 8.841], [0.0, 1.998, 10.201], [0.0, 3.995, 0.68], [1.998, 3.995, 2.04], [1.998, 5.993, 3.4], [0.0, 5.993, 4.76], [0.0, 3.995, 6.121], [1.998, 3.995, 7.481], [1.998, 5.993, 8.841], [0.0, 5.993, 10.201], [3.995, 0.0, 0.68], [5.993, 0.0, 2.04], [5.993, 1.998, 3.4], [3.995, 1.998, 4.76], [3.995, 0.0, 6.121], [5.993, 0.0, 7.481], [5.993, 1.998, 8.841], [3.995, 1.998, 10.201], [3.995, 3.995, 0.68], [5.993, 3.995, 2.04], [5.993, 5.993, 3.4], [3.995, 5.993, 4.76], [3.995, 3.995, 6.121], [5.993, 3.995, 7.481], [5.993, 5.993, 8.841], [3.995, 5.993, 10.201]]}, "structure_after_relaxing": {"cell_A": [[7.99, 0.0, 0.0], [0.0, 7.99, 0.0], [0.0, 0.0, 10.896]], "symbols": ["Ge", "Ge", "Si", "Sn", "Si", "Si", "Si", "Ge", "Si", "Si", "Si", "Si", "Si", "Ge", "Si", "Si", "Ge", "Si", "Ge", "Si", "Si", "Ge", "Si", "Ge", "Ge", "Ge", "Ge", "Si", "Si", "Si", "Si", "Si"], "positions_A": [[-0.022, -0.025, 0.677], [2.02, -0.024, 2.069], [2.108, 2.032, 3.34], [0.022, 1.997, 4.796], [0.035, -0.119, 6.215], [2.009, -0.028, 7.514], [1.993, 1.972, 8.812], [0.004, 2.024, 10.188], [0.038, 4.02, 0.675], [1.995, 4.021, 2.046], [1.999, 5.961, 3.45], [0.027, 5.993, 4.805], [-0.024, 4.113, 6.213], [2.013, 4.02, 7.508], [2.013, 6.016, 8.88], [0.005, 5.967, 10.195], [4.02, -0.048, 0.645], [5.974, -0.025, 2.027], [5.88, 1.97, 3.341], [3.968, 2.003, 4.785], [3.956, -0.006, 6.119], [5.978, -0.026, 7.503], [5.998, 2.03, 8.81], [3.993, 1.998, 10.163], [3.96, 4.043, 0.647], [6.002, 4.02, 2.006], [5.994, 6.02, 3.451], [3.97, 5.989, 4.795], [4.014, 4.002, 6.118], [5.974, 4.022, 7.497], [5.977, 5.959, 8.878], [3.992, 5.991, 10.166]]}}, "second_layer": {"material": "Si0.1875Ge0.8125", "cell": "one special quasirandom structure of 32 atoms", "unstrained_a_by_Vegards_law_A": 5.609, "mean_strain_in_plane_percent": 0.73, "strain_along_growth_axis_percent": -0.67, "mean_tensile_stress_in_plane_GPa": 1.2, "mean_bond_lengths_A": {"Ge–Ge": 2.45, "Si–Ge": 2.412, "Si–Si": 2.372}, "band_gap_eV": {"HSE06": 0.881, "HSE06 with spin–orbit coupling": 0.824}, "HSE06_valleys_above_conduction_edge_eV": {"Δ": [0.15, 0.15, 0.0], "L": [0.05, 0.06, 0.06, 0.05], "X": [0.27, 0.25, 0.14], "Γ": [0.44]}, "splitting_of_top_two_valence_bands_from_its_parents_under_this_strain_eV": 0.071, "small_cells_own_highest_level_above_the_valence_edge_eV": 0.003, "structure_before_relaxing": {"cell_A": [[7.99, 0.0, 0.0], [0.0, 7.99, 0.0], [0.0, 0.0, 11.141]], "symbols": ["Ge", "Ge", "Si", "Ge", "Si", "Ge", "Ge", "Ge", "Ge", "Ge", "Ge", "Ge", "Si", "Ge", "Ge", "Ge", "Ge", "Si", "Ge", "Ge", "Ge", "Ge", "Ge", "Ge", "Ge", "Ge", "Si", "Ge", "Ge", "Si", "Ge", "Ge"], "positions_A": [[0.0, 0.0, 0.696], [1.998, 0.0, 2.089], [1.998, 1.998, 3.482], [0.0, 1.998, 4.874], [0.0, 0.0, 6.267], [1.998, 0.0, 7.66], [1.998, 1.998, 9.052], [0.0, 1.998, 10.445], [0.0, 3.995, 0.696], [1.998, 3.995, 2.089], [1.998, 5.993, 3.482], [0.0, 5.993, 4.874], [0.0, 3.995, 6.267], [1.998, 3.995, 7.66], [1.998, 5.993, 9.052], [0.0, 5.993, 10.445], [3.995, 0.0, 0.696], [5.993, 0.0, 2.089], [5.993, 1.998, 3.482], [3.995, 1.998, 4.874], [3.995, 0.0, 6.267], [5.993, 0.0, 7.66], [5.993, 1.998, 9.052], [3.995, 1.998, 10.445], [3.995, 3.995, 0.696], [5.993, 3.995, 2.089], [5.993, 5.993, 3.482], [3.995, 5.993, 4.874], [3.995, 3.995, 6.267], [5.993, 3.995, 7.66], [5.993, 5.993, 9.052], [3.995, 5.993, 10.445]]}, "structure_after_relaxing": {"cell_A": [[7.99, 0.0, 0.0], [0.0, 7.99, 0.0], [0.0, 0.0, 11.143]], "symbols": ["Ge", "Ge", "Si", "Ge", "Si", "Ge", "Ge", "Ge", "Ge", "Ge", "Ge", "Ge", "Si", "Ge", "Ge", "Ge", "Ge", "Si", "Ge", "Ge", "Ge", "Ge", "Ge", "Ge", "Ge", "Ge", "Si", "Ge", "Ge", "Si", "Ge", "Ge"], "positions_A": [[-0.031, -0.001, 0.726], [1.993, 0.026, 2.118], [1.989, 2.001, 3.501], [0.019, 1.998, 4.898], [-0.001, 0.001, 6.255], [1.969, -0.005, 7.632], [1.989, 1.993, 9.048], [-0.013, 1.997, 10.454], [-0.0, 3.995, 0.709], [1.993, 3.968, 2.119], [1.988, 5.989, 3.502], [-0.036, 5.994, 4.898], [-0.029, 3.995, 6.27], [1.97, 4.0, 7.633], [1.99, 5.997, 9.048], [-0.004, 5.992, 10.453], [4.026, -0.001, 0.724], [5.997, -0.026, 2.117], [6.001, 1.971, 3.472], [3.976, 1.999, 4.852], [3.995, 0.001, 6.255], [6.021, 0.005, 7.632], [6.002, 2.025, 9.019], [4.008, 1.997, 10.44], [3.995, 3.995, 0.708], [5.997, 4.022, 2.118], [6.001, 6.019, 3.474], [4.029, 5.993, 4.852], [4.026, 3.995, 6.271], [6.02, 3.991, 7.632], [6.002, 5.966, 9.019], [4.0, 5.992, 10.44]]}}, "superlattice_before_relaxing": {"cell_A": [[7.99, 0.0, 0.0], [0.0, 7.99, 0.0], [0.0, 0.0, 33.058]], "symbols": ["Ge", "Ge", "Si", "Sn", "Si", "Si", "Si", "Ge", "Si", "Si", "Si", "Si", "Si", "Ge", "Si", "Si", "Ge", "Si", "Ge", "Si", "Si", "Ge", "Si", "Ge", "Ge", "Ge", "Ge", "Si", "Si", "Si", "Si", "Si", "Ge", "Ge", "Si", "Sn", "Si", "Si", "Si", "Si", "Ge", "Si", "Ge", "Si", "Ge", "Ge", "Ge", "Si", "Ge", "Ge", "Si", "Ge", "Si", "Ge", "Ge", "Ge", "Ge", "Ge", "Ge", "Ge", "Si", "Ge", "Ge", "Ge", "Ge", "Si", "Ge", "Ge", "Ge", "Ge", "Ge", "Ge", "Ge", "Ge", "Si", "Ge", "Ge", "Si", "Ge", "Ge", "Ge", "Ge", "Si", "Ge", "Ge", "Ge", "Ge", "Ge", "Ge", "Si", "Ge", "Ge", "Ge", "Ge", "Si", "Ge"], "positions_A": [[7.969, 7.965, 0.677], [2.02, 7.967, 2.069], [2.108, 2.032, 3.34], [0.022, 1.997, 4.796], [0.035, 7.872, 6.215], [2.009, 7.963, 7.514], [1.993, 1.972, 8.812], [0.004, 2.024, 10.188], [0.038, 4.02, 0.675], [1.995, 4.021, 2.046], [1.999, 5.961, 3.45], [0.027, 5.993, 4.805], [7.966, 4.113, 6.213], [2.013, 4.02, 7.508], [2.013, 6.016, 8.88], [0.005, 5.967, 10.195], [4.02, 7.942, 0.645], [5.974, 7.966, 2.027], [5.88, 1.97, 3.341], [3.968, 2.003, 4.785], [3.956, 7.984, 6.119], [5.978, 7.964, 7.503], [5.998, 2.03, 8.81], [3.993, 1.998, 10.163], [3.96, 4.043, 0.647], [6.002, 4.02, 2.006], [5.994, 6.02, 3.451], [3.97, 5.989, 4.795], [4.014, 4.002, 6.118], [5.974, 4.022, 7.497], [5.977, 5.959, 8.878], [3.992, 5.991, 10.166], [7.969, 7.965, 11.573], [2.02, 7.967, 12.965], [2.108, 2.032, 14.236], [0.022, 1.997, 15.692], [0.038, 4.02, 11.571], [1.995, 4.021, 12.942], [1.999, 5.961, 14.346], [0.027, 5.993, 15.701], [4.02, 7.942, 11.541], [5.974, 7.966, 12.923], [5.88, 1.97, 14.237], [3.968, 2.003, 15.681], [3.96, 4.043, 11.542], [6.002, 4.02, 12.902], [5.994, 6.02, 14.347], [3.97, 5.989, 15.691], [7.959, 7.989, 17.07], [1.993, 0.026, 18.462], [1.989, 2.001, 19.845], [0.019, 1.998, 21.242], [7.989, 0.001, 22.599], [1.969, 7.986, 23.976], [1.989, 1.993, 25.392], [7.977, 1.997, 26.798], [7.99, 3.995, 17.053], [1.993, 3.968, 18.463], [1.988, 5.989, 19.845], [7.955, 5.994, 21.242], [7.961, 3.995, 22.614], [1.97, 4.0, 23.977], [1.99, 5.997, 25.392], [7.987, 5.992, 26.797], [4.026, 7.989, 17.068], [5.997, 7.965, 18.461], [6.001, 1.971, 19.816], [3.976, 1.999, 21.195], [3.995, 0.001, 22.599], [6.021, 0.005, 23.976], [6.002, 2.025, 25.363], [4.008, 1.997, 26.784], [3.995, 3.995, 17.052], [5.997, 4.022, 18.462], [6.001, 6.019, 19.818], [4.029, 5.993, 21.196], [4.026, 3.995, 22.615], [6.02, 3.991, 23.976], [6.002, 5.966, 25.362], [4.0, 5.992, 26.783], [7.959, 7.989, 28.213], [1.993, 0.026, 29.605], [1.989, 2.001, 30.988], [0.019, 1.998, 32.385], [7.99, 3.995, 28.196], [1.993, 3.968, 29.606], [1.988, 5.989, 30.988], [7.955, 5.994, 32.385], [4.026, 7.989, 28.211], [5.997, 7.965, 29.604], [6.001, 1.971, 30.959], [3.976, 1.999, 32.338], [3.995, 3.995, 28.195], [5.997, 4.022, 29.605], [6.001, 6.019, 30.961], [4.029, 5.993, 32.339]]}, "superlattice_after_relaxing": {"cell_A": [[7.99, 0.0, 0.0], [0.0, 7.99, 0.0], [0.0, 0.0, 33.058]], "symbols": ["Ge", "Ge", "Si", "Sn", "Si", "Si", "Si", "Ge", "Si", "Si", "Si", "Si", "Si", "Ge", "Si", "Si", "Ge", "Si", "Ge", "Si", "Si", "Ge", "Si", "Ge", "Ge", "Ge", "Ge", "Si", "Si", "Si", "Si", "Si", "Ge", "Ge", "Si", "Sn", "Si", "Si", "Si", "Si", "Ge", "Si", "Ge", "Si", "Ge", "Ge", "Ge", "Si", "Ge", "Ge", "Si", "Ge", "Si", "Ge", "Ge", "Ge", "Ge", "Ge", "Ge", "Ge", "Si", "Ge", "Ge", "Ge", "Ge", "Si", "Ge", "Ge", "Ge", "Ge", "Ge", "Ge", "Ge", "Ge", "Si", "Ge", "Ge", "Si", "Ge", "Ge", "Ge", "Ge", "Si", "Ge", "Ge", "Ge", "Ge", "Ge", "Ge", "Si", "Ge", "Ge", "Ge", "Ge", "Si", "Ge"], "positions_A": [[7.977, 7.993, 0.722], [2.026, 7.963, 2.101], [2.116, 2.038, 3.354], [0.026, 1.998, 4.804], [0.036, 7.87, 6.218], [2.008, 7.961, 7.515], [1.992, 1.972, 8.805], [0.005, 2.025, 10.179], [0.031, 3.996, 0.709], [2.001, 4.025, 2.056], [2.0, 5.955, 3.469], [0.025, 5.991, 4.813], [7.965, 4.114, 6.218], [2.012, 4.022, 7.508], [2.011, 6.017, 8.875], [0.006, 5.966, 10.187], [4.013, 7.957, 0.669], [5.969, 7.975, 2.046], [5.873, 1.968, 3.369], [3.964, 2.004, 4.805], [3.955, 7.982, 6.127], [5.979, 7.963, 7.503], [5.999, 2.031, 8.804], [3.993, 1.999, 10.152], [3.969, 4.03, 0.656], [5.998, 4.011, 2.03], [5.993, 6.022, 3.46], [3.971, 5.987, 4.806], [4.015, 4.004, 6.127], [5.975, 4.023, 7.498], [5.979, 5.958, 8.875], [3.99, 5.99, 10.154], [7.966, 7.964, 11.559], [2.021, 7.967, 12.939], [2.106, 2.021, 14.221], [0.012, 1.988, 15.664], [0.042, 4.021, 11.559], [1.994, 4.019, 12.937], [1.997, 5.972, 14.325], [0.031, 5.999, 15.675], [4.022, 7.941, 11.524], [5.973, 7.961, 12.906], [5.881, 1.974, 14.203], [3.977, 1.998, 15.641], [3.955, 4.043, 11.53], [6.003, 4.024, 12.876], [5.995, 6.015, 14.331], [3.964, 5.991, 15.66], [7.976, 7.872, 17.146], [2.016, 0.005, 18.501], [1.988, 2.005, 19.843], [0.013, 1.999, 21.232], [7.987, 0.002, 22.591], [1.963, 7.991, 23.975], [1.985, 1.992, 25.395], [7.977, 1.997, 26.797], [7.99, 4.11, 17.113], [2.013, 3.988, 18.479], [2.021, 5.983, 19.889], [7.95, 5.993, 21.235], [7.957, 3.995, 22.609], [1.965, 3.995, 23.979], [1.989, 5.999, 25.389], [7.986, 5.992, 26.797], [4.002, 7.989, 17.031], [5.969, 7.941, 18.457], [5.999, 1.967, 19.794], [3.979, 2.0, 21.189], [3.996, 0.014, 22.614], [6.026, 0.011, 23.977], [6.008, 2.027, 25.364], [4.012, 1.995, 26.779], [3.988, 3.994, 17.013], [5.97, 4.044, 18.468], [5.966, 6.021, 19.842], [4.033, 5.991, 21.251], [4.029, 3.981, 22.633], [6.025, 3.987, 23.979], [6.006, 5.966, 25.357], [4.004, 5.995, 26.778], [7.953, 7.994, 28.207], [1.989, 0.032, 29.585], [1.995, 1.993, 30.978], [0.033, 2.021, 32.377], [7.992, 3.991, 28.194], [1.997, 3.965, 29.599], [1.981, 5.999, 30.958], [7.966, 5.972, 32.377], [4.034, 7.99, 28.211], [6.003, 7.969, 29.613], [6.0, 1.98, 30.971], [3.967, 1.992, 32.349], [3.997, 3.995, 28.186], [5.997, 4.019, 29.595], [6.012, 6.011, 30.95], [4.022, 5.999, 32.286]]}, "run_times": ["r²SCAN+rVV10 relaxation of a strained layer in VASP, 2 runs (32 atoms): 974 to 1,365 s each on 16 vCPUs (AMD EPYC, Intel Xeon).", "r²SCAN and HSE06 levels of a strained layer in VASP, 2 runs (32 atoms): 1,514 to 2,343 s each on 16 vCPUs (AMD EPYC, Intel Xeon).", "r²SCAN levels of a strained layer, without and with spin–orbit coupling, in VASP, 2 runs (32 atoms): 594 to 821 s each on 16 vCPUs (AMD EPYC, Intel Xeon).", "r²SCAN relaxation of the superlattice in VASP (96 atoms): 1,870 s on 60 vCPUs (Intel Xeon)."]}